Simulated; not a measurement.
{"formula": "Tl3Pu2HfS6", "space_group": "C2/m", "property": "plasma frequency and Fermi velocity", "method": {"name": "r²SCAN+rVV10", "program": "The DFT code and BoltzTraP2 26.3.1", "known_error": "In our tests on 28 metals, its plasma frequencies missed the measured ones by 13% in the median and were mostly too high, most of all in the magnets Fe and FeSn, at 1.7 and 2.6 times the measured."}, "notes": ["BoltzTraP2 interpolated the bands from 1530 irreducible k-points. The sums over the Fermi surface are at 300 K, without spin–orbit coupling. The plasma frequency is Drude's, unscreened. All electrons are taken to have one mean free path λ, which isn't calculated. Correlations that make electrons heavier are left out.", "In reality an actinide's 5f bands are much changed by spin–orbit coupling and by correlation, which are left out, so these figures are only a rough guide wherever those bands reach the Fermi level.", "These are the figures of the magnetic order that is given, and can change much with that order.", "The remaining notes are on the crystal's structure and ground state.", "A partly filled 5f shell has several states in r²SCAN, and a calculation can end in one that is up to 0.1 eV per atom above the lowest, with another gap and another ranking of the magnetic orders. In our tests, r²SCAN's volumes for metals with moments on plutonium ran from 6% too small to 10% too large.", "The ground state's moments on plutonium are the spins alone, without the orbital moments that spin–orbit coupling brings. The real moments on plutonium, and their order, may be quite different, and in many such metals they vanish.", "DFT can miss strong correlation in the 5f bands of plutonium, so the real states at the Fermi level may be quite different.", "r²SCAN+rVV10 can give a metal moments that are too large, or that the real one lacks, and can choose the wrong order."], "caution": "The crystal's structure or ground state is in some doubt; see the notes after the results.", "values": {"plasma_frequency_eV": 0.74, "rms_fermi_velocity_1e5_m_per_s": 1.02, "resistivity_times_mean_free_path_1e-16_ohm_m2": 100, "lowest_plasma_frequency_eV": 0.34, "highest_plasma_frequency_eV": 1.09, "resistivity_times_mean_free_path_along_best_axis_1e-16_ohm_m2": 49.1, "resistivity_times_mean_free_path_along_worst_axis_1e-16_ohm_m2": 412, "spin_polarisation_of_current_percent": 100}, "structure": {"cell": {"a": 6.896, "b": 11.963, "c": 7.745, "beta": 107.17}, "sites": [["Tl", "2a", 0, 0, 0], ["Tl", "4g", 0, 0.3272, 0], ["Pu", "4h", 0, 0.1653, 0.5], ["Hf", "2d", 0, 0.5, 0.5], ["S", "4i", 0.2615, 0, 0.7046], ["S", "8j", 0.2187, 0.3465, 0.6953]], "relaxed_in": "r²SCAN+rVV10", "starting_structure": "a calculated one from the Alexandria database"}, "ground_state": {"method": "r²SCAN+rVV10", "program": "dft", "energy_above_hull_meV_per_atom": 47, "magnetic_order": "ferromagnetic", "kind_of_order_is_decided_in_this_method": false}, "notes_on_the_results": {"notes": ["The plasma frequency is 1.09 eV along a, 0.58 along b and 0.34 normal to the ab plane, with a root mean square of 0.74.", "The resistivity times λ is 49.1 × 10⁻¹⁶ Ω m² along a, 141 along b and 412 normal to the ab plane, with a harmonic mean of 100.", "The mean plasma frequency is 0.74 eV for the majority spin and 0.00 eV for the minority spin, which add in squares. In these sums the two spins have 0.51 and 0.00 states per eV and atom. With one relaxation time, the current's spin polarisation is 100%, in favour of the majority spin.", "The remaining notes are on the crystal's structure and ground state.", "The magnetic order is undecided, since the lowest states are too close to rank with confidence."]}, "run_times": {"this_property": ["r²SCAN+rVV10 single point with band energies, 9 runs (12 atoms, 294 k-points, spin-polarised): from 3.1 min (bands at 320 k-points) to 6.2 min (bands at 510 k-points) on 16 vCPUs (Intel Xeon), summing to 44 min.", "BoltzTraP2, band interpolation and Boltzmann transport, 4 runs (12 atoms): from 3 s (9 bands, 77 irreducible k-points) to 14 s (10 bands, 1,530 irreducible k-points) on 4 vCPUs (Intel Xeon), summing to 25 s.", "Together these used 12 vCPU-hours."]}}